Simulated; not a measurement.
{"formula": "Pr5Si2O8(SeO3)3F", "space_group": "P-1", "property": "band gap", "method": {"name": "HSE06, without phonons or spin–orbit coupling", "program": "our DFT code", "known_error": "In our tests on crystals other than halides to which it gave 4 to 6 eV, HSE06 missed 14 measured band gaps by 0.4 eV on average, nearly always too narrow, and 28 edges of absorption by as much, either way."}, "notes": ["HSE06's band edges were sought on its k-mesh, at points where the ground state's bands lie at or near their edges, and where its own levels pointed to a narrower gap. So a place that symmetry doesn't fix is usually taken from those bands, and is only rough.", "Real 4f levels can lie within the gap, and absorb light below it.", "Coordinates of k are in the reciprocal axes of the conventional cell.", "The remaining notes are on the crystal's structure and ground state.", "Pr is calculated as trivalent, with its 4f electrons held in the core, so their moment and levels are left out. Its PAW file is pslibrary's, regenerated with an added f projector that was set by agreement with VASP.", "Pr's filled 4f level can really lie above the anions' bands, and narrow the gap greatly. Pr₂O₃'s measured optical gap is 3.9 eV (quoted by Boust et al., arXiv:2110.00400), while in our test HSE06 gave 5.3 with Pr's 4f shell frozen."], "values": {"band_gap_eV": 5.58, "gap_type": "indirect", "valence_top_at": "zone-boundary point k = (0, 0.5, 0)", "conduction_bottom_at": "zone-boundary point k = (0.5, 0.5, 0.5)", "least_direct_gap_eV": 5.65, "least_direct_gap_at": "near k = (0, 0.27, −0.07)"}, "structure": {"cell": {"a": 7.059, "b": 9.865, "c": 12.927, "alpha": 70.55, "beta": 76.87, "gamma": 69.47}, "sites": [["Pr", "2i", 0.0951, 0.1365, 0.3961], ["Pr", "2i", 0.298, 0.9738, 0.7365], ["Pr", "2i", 0.2983, 0.4185, 0.6228], ["Pr", "2i", 0.3107, 0.9197, 0.1441], ["Pr", "2i", 0.3524, 0.4701, 0.2605], ["Si", "2i", 0.1183, 0.7229, 0.3832], ["Si", "2i", 0.4779, 0.7941, 0.5287], ["Se", "2i", 0.0836, 0.6273, 0.8386], ["Se", "2i", 0.0869, 0.226, 0.8924], ["Se", "2i", 0.464, 0.2932, 0.0264], ["O", "2i", 0.0214, 0.9053, 0.3448], ["O", "2i", 0.0227, 0.0852, 0.8733], ["O", "2i", 0.0296, 0.6277, 0.3326], ["O", "2i", 0.0896, 0.6615, 0.5178], ["O", "2i", 0.0944, 0.8019, 0.7617], ["O", "2i", 0.0961, 0.3772, 0.2289], ["O", "2i", 0.143, 0.1614, 0.0221], ["O", "2i", 0.2456, 0.905, 0.526], ["O", "2i", 0.293, 0.5151, 0.78], ["O", "2i", 0.3224, 0.1947, 0.8112], ["O", "2i", 0.3542, 0.6904, 0.3185], ["O", "2i", 0.3626, 0.6732, 0.0881], ["O", "2i", 0.3778, 0.1703, 0.587], ["O", "2i", 0.4284, 0.1968, 0.3692], ["O", "2i", 0.4388, 0.692, 0.8711], ["O", "2i", 0.4537, 0.8987, 0.9499], ["O", "2i", 0.4916, 0.3879, 0.4418], ["F", "2i", 0.3468, 0.0482, 0.2565]], "relaxed_in": "r²SCAN", "starting_structure": "a calculated one from the Materials Project"}, "ground_state": {"method": "r²SCAN", "program": "our DFT code", "energy_above_hull_meV_per_atom": 0, "band_gap_eV": 4.54, "magnetic_order_without_4f_moments": "none"}, "run_times": {"this_property": ["Our DFT code, HSE06 single point with band energies (56 atoms, 8 k-points, bands at 7 k-points): 13 min on 32 vCPUs (AMD EPYC)."]}}